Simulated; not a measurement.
{"formula": "Na3Ce3TiS8", "space_group": "R-3m", "property": "relaxed structure and formation energy", "method": {"name": "r²SCAN", "program": "dft", "known_error": "On compounds other than oxides and halides in our tests, it missed measured formation enthalpies by 0.06 eV per atom and volumes by 1.6% on average. Its competing phases and elements may have used any of our builds. Put on one zero, their energies agreed within 0.13 meV per atom in nine of ten, but about one magnetic run in fifty ended in another state."}, "notes": ["A learned potential took the relaxation's first steps, and DFT finished it. No distortion of lower symmetry was looked for, except any that an order of spins or orbitals brings, so the crystal may be unstable against one.", "The hull is built from a list of measured and predicted phases of these elements, in the same method. Most of those were relaxed by a learned potential and then loosely by DFT, which in a few left the potential's cell as it was.", "In our tests the cohesive energies of 22 transition metals missed by 0.4 eV per atom on average, and a compound carries its elements' errors in proportion.", "The states at the Fermi level are averaged over about 0.1 eV.", "A label such as S1 counts that element's sites, in the structure's order.", "The formation energy is relative to bcc Na, fcc Ce, ω-Ti (lower in r²SCAN than its usual form) and orthorhombic S₈.", "Our list of phases has no other structure of this formula, so none was compared.", "r²SCAN leaves the 4f electron of trivalent Ce at the Fermi level, which can make an insulator a metal. A partly filled 4f shell has several states in r²SCAN, and a calculation can end in one that is up to 0.1 eV per atom above the lowest.", "r²SCAN can give a metal moments that are too large, or that the real one lacks, and can choose the wrong order.", "The moment on Ce is the spin alone, without the orbital moment, which opposes the spin and is usually larger."], "caution": "Some of these results are doubtful; see the notes after them.", "structure": {"cell": {"a": 8.072, "c": 19.891}, "sites": [["Na", "9d", 0.5, 0, 0.5], ["Ce", "9e", 0.5, 0, 0], ["Ti", "3a", 0, 0, 0], ["S", "6c", 0, 0, 0.2535], ["S", "18h", 0.1479, 0.8521, 0.0712]], "relaxed_in": "r²SCAN", "before_relaxation": {"source": "a calculated one from the Alexandria database", "space_group": "R-3m", "cell": {"a": 7.988, "c": 20.143}, "sites": [["Na", "9d", 0.5, 0, 0.5], ["Ce", "9e", 0.5, 0, 0], ["Ti", "3a", 0, 0, 0], ["S", "6c", 0, 0, 0.2545], ["S", "18h", 0.152, 0.848, 0.0708]]}}, "values": {"formation_energy_eV_per_atom": -1.938, "energy_above_hull_meV_per_atom": 41, "cohesive_energy_eV_per_atom": 4.84, "band_gap_eV": 0.0, "states_at_fermi_level_per_eV_per_atom": 0.46, "unenhanced_sommerfeld_coefficient_mJ_per_K2_per_mol_of_atoms": 1.09, "density_g_per_cm3": 3.52, "volume_Å3_per_atom": 24.94, "magnetic_order": "ferromagnetic", "kind_of_order_is_decided_in_this_method": false, "net_moment_μB_per_formula_unit": 3.0, "dimensions_of_bonding": 3, "is_polar": false, "nearest_neighbours_Å": {"Ti–S": 2.51, "Ce–S": 2.82, "Na–S": 2.9}, "neighbours": {"Na": "6 S (2 at 2.90 and 4 at 2.91 Å) [NaS₆ octahedron, angles 76 to 104°]", "Ce": "6 S (2 at 2.82 and 4 at 2.85 Å) [CeS₆ octahedron, angles 76 to 104°]", "Ti": "6 S at 2.51 Å [TiS₆ octahedron]", "S1": "3 Ce at 2.82 Å and 3 Na at 2.90 Å", "S2": "1 Ti at 2.51 Å, 2 Ce at 2.85 Å and 2 Na at 2.91 Å"}, "lowest_mixture_of_other_formulas": [{"formula": "NaCeS2", "space_group": "R-3m", "share_of_atoms": 0.622, "formation_energy_eV_per_atom": -2.094, "structure_is_from": "the Materials Project"}, {"formula": "NaTi3S6", "space_group": "R-3", "share_of_atoms": 0.222, "formation_energy_eV_per_atom": -1.58, "structure_is_by_analogy": true}, {"formula": "Ce3S5", "space_group": "Pnma", "share_of_atoms": 0.089, "formation_energy_eV_per_atom": -2.314, "structure_is_by_analogy": true}, {"formula": "Na2CeS3", "space_group": "C2/m", "share_of_atoms": 0.067, "formation_energy_eV_per_atom": -1.796, "structure_is_by_analogy": true}], "energy_above_that_mixture_meV_per_atom": 41}, "notes_on_the_results": {"notes": ["Through its 6 S, Na shares edges with 4 Na, 4 Ce and 2 Ti, and corners with 6 Ce. Through its 6 S, Ce shares edges with 4 Na, 4 Ce and 2 Ti, and corners with 6 Na. Through its 6 S, Ti shares edges with 6 Na and 6 Ce.", "The magnetic order is undecided, since the states that were compared may fill their orbitals differently.", "Any gap is under 0.05 eV, as the valence and conduction bands touch or nearly do."]}, "run_times": {"relaxation_and_ground_state": ["The learned potential PET-MAD, first guess at the structure, which DFT may not use (15 atoms): 11 s on 4 vCPUs (Intel Xeon).", "r²SCAN single point, 2 runs (15 atoms, spin-polarised): 1.9 min (3×3×3 k-mesh) and 12 min (98 k-points, light settings) on 4 vCPUs (Intel Xeon).", "r²SCAN single point, 10 runs (spin-polarised): from 47 s (15 atoms, 108 k-points, light settings) to 20 min (15 atoms, 6×6×6 k-mesh) on 16 vCPUs (Intel Xeon), summing to 58 min.", "r²SCAN relaxation, with its SCF unconverged, 2 runs (15 atoms, 5×5×5 k-mesh, spin-polarised): 2.1 min and 6.0 min (1 step) on 16 vCPUs (Intel Xeon).", "r²SCAN relaxation, 4 runs (15 atoms, 5×5×5 k-mesh, spin-polarised): from 6.0 min to 30 min (both of those: 5 steps) on 16 vCPUs (Intel Xeon), summing to 51 min.", "r²SCAN single point (15 atoms, 108 k-points, light settings): 18 s on 4 vCPUs (Intel Xeon).", "r²SCAN single point with band energies, 2 runs (15 atoms, 6×6×6 k-mesh, spin-polarised): 8.1 min (bands at 65 k-points) and 12 min (bands at 18 k-points) on 16 vCPUs (Intel Xeon).", "Together these used 38 vCPU-hours."]}}